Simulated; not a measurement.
{"formula": "KTcF6", "space_group": "Fm-3m", "property": "relaxed structure and formation energy", "method": {"name": "r²SCAN", "program": "dft", "known_error": "On oxides and halides in our tests, it missed measured formation enthalpies by 0.07 eV per atom and volumes by 1% on average. Its competing phases and elements may have used any of our builds. Put on one zero, their energies agreed within 0.13 meV per atom in nine of ten, but about one magnetic run in fifty ended in another state."}, "notes": ["A learned potential took the relaxation's first steps, and DFT finished it. No distortion of lower symmetry was looked for, except any that an order of spins or orbitals brings, so the crystal may be unstable against one.", "The hull is built from a list of measured and predicted phases of these elements, in the same method. Most of those were relaxed by a learned potential and then loosely by DFT, which in a few left the potential's cell as it was.", "In our tests the cohesive energies of 22 transition metals missed by 0.4 eV per atom on average, and a compound carries its elements' errors in proportion.", "The density takes Tc's mass number as 98.", "The formation energy is relative to bcc K, hcp Tc and F₂ molecules.", "Technetium has no stable isotope, so this crystal is radioactive.", "r²SCAN can choose the wrong magnetic order, or give one to a crystal that really has none."], "caution": "Some of these results are doubtful; see the notes after them.", "structure": {"cell": {"a": 9.028}, "sites": [["K", "4a", 0, 0, 0], ["Tc", "4b", 0.5, 0.5, 0.5], ["F", "24e", 0.2923, 0, 0]], "relaxed_in": "r²SCAN", "before_relaxation": {"source": "a calculated one from the Open Quantum Materials Database", "space_group": "Fm-3m", "cell": {"a": 8.635}, "sites": [["K", "4a", 0, 0, 0], ["Tc", "4b", 0.5, 0.5, 0.5], ["F", "24e", 0.2816, 0, 0]]}}, "values": {"formation_energy_eV_per_atom": -2.576, "energy_above_hull_meV_per_atom": 25, "cohesive_energy_eV_per_atom": 4.12, "band_gap_eV": 0.39, "gap_is_direct": false, "least_direct_gap_eV": 0.47, "density_g_per_cm3": 2.27, "volume_Å3_per_atom": 23.0, "magnetic_order": "ferromagnetic", "kind_of_order_is_decided_in_this_method": false, "net_moment_μB_per_formula_unit": 2.0, "dimensions_of_bonding": 3, "is_polar": false, "nearest_neighbours_Å": {"Tc–F": 1.88, "K–F": 2.64}, "neighbours": {"K": "6 F at 2.64 Å [KF₆ octahedron]", "Tc": "6 F at 1.88 Å [TcF₆ octahedron]", "F": "1 Tc at 1.88 Å and 1 K at 2.64 Å"}, "lowest_mixture_of_other_formulas": [{"formula": "KTc2F11", "space_group": "Ibam", "share_of_atoms": 0.583, "formation_energy_eV_per_atom": -2.455, "structure_is_from": "Alexandria"}, {"formula": "K2TcF7", "space_group": "P2_1/c", "share_of_atoms": 0.417, "formation_energy_eV_per_atom": -2.732, "structure_is_by_analogy": true}], "energy_above_that_mixture_meV_per_atom": -6}, "notes_on_the_results": {"notes": ["The lowest orders that were compared lie within 1 meV per magnetic atom of each other, so in this method the crystal would order only below about 10 K, if at all, unless other pairs of spins couple more strongly.", "The crystal lies 25 meV per atom above another structure of this formula, one from our own calculations in space group R-3. That structure has a formation energy of −2.601 eV per atom and 14.6 Å³ per atom, and is listed with 8 atoms in its primitive cell. On its own mesh of k-points, that structure's gap is 0.3 eV in r²SCAN (a full calculation may find another magnetic order, and a gap that differs by about 1 eV).", "The relaxed crystal is itself among the listed phases, one from OQMD.", "The magnetic order is undecided, since the lowest states are too close to rank with confidence.", "A distortion to a lower symmetry strains the crystal by up to 1.2% and shifts atoms by up to 0.01 Å, which is averaged out in the structure that is given.", "The band gap is indirect, from X to Γ. Both edges of the gap belong to the majority spin. The least direct gap within one spin lies at X.", "Without a U, the gap in r²SCAN of a compound with moments on an open d shell can be several times too narrow."]}, "run_times": {"relaxation_and_ground_state": ["The learned potential PET-MAD, first guess at the structure, which DFT may not use (8 atoms): 9 s on 4 vCPUs (AMD EPYC).", "r²SCAN single point, 7 runs (8 atoms, spin-polarised): from 7 s (5×5×5 k-mesh, light settings) to 24 s (8×8×8 k-mesh) on 4 vCPUs (Intel Xeon), summing to 1.7 min.", "r²SCAN relaxation (8 atoms, 6×6×6 k-mesh, spin-polarised, 4 steps): 17 s on 16 vCPUs (Intel Xeon).", "r²SCAN single point, 9 runs: from 9 s (8 atoms, 6×6×6 k-mesh, light settings) to 33 s (16 atoms, 108 k-points, spin-polarised, light settings) on 4 vCPUs (Intel Xeon), summing to 2.4 min.", "r²SCAN single point, 6 runs (spin-polarised): from 5 s (16 atoms, 108 k-points, light settings) to 41 s (32 atoms, 64 k-points, light settings) on 16 vCPUs, summing to 1.8 min.", "r²SCAN relaxation, 3 runs (spin-polarised): from 8 s (8 atoms, 5×5×5 k-mesh, 8 steps) to 33 s (32 atoms, 36 k-points, 5 steps) on 16 vCPUs, summing to 56 s.", "r²SCAN single point with band energies (8 atoms, 6×6×6 k-mesh, bands at 90 k-points, spin-polarised): 6 s on 16 vCPUs (AMD EPYC).", "r²SCAN single point with band energies (8 atoms, 6×6×6 k-mesh, bands at 8 k-points, spin-polarised): 16 s on 4 vCPUs (Intel Xeon).", "Together these used 68 vCPU-minutes."]}}